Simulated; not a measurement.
{"formula": "Cu7Ag", "space_group": "Fm-3m", "property": "electric field gradients and quadrupole couplings", "method": {"name": "r²SCAN", "program": "dft", "known_error": "In our tests on 74 crystals, 83 quadrupole couplings of various elements lay typically 10% from the measured ones, and within 25% four times in five, though small ones can be far off."}, "notes": ["The gradients are for atoms at rest. Vzz is the tensor's principal value of largest size. A coupling is the size of eQVzz/h, for the isotope's tabulated quadrupole moment Q (Stone, IAEA, INDC(NDS)-0833, 2021). A site's number counts its element's sites in the structure's order."], "caution": "Some of these results are doubtful; see the notes after them.", "structure": {"cell": {"a": 7.315}, "sites": [["Cu", "4a", 0, 0, 0], ["Cu", "24d", 0, 0.25, 0.25], ["Ag", "4b", 0.5, 0.5, 0.5]], "relaxed_in": "r²SCAN", "starting_structure": "an ordered model of a disordered alloy, made by putting other elements into a structure from the Materials Project or the Crystallography Open Database and relaxing it with the learned potential PET-OMat"}, "values": {"sites": {"Cu1": {"Vzz_1e21_V_per_m2": 0.0}, "Cu2": {"Vzz_1e21_V_per_m2": -0.45, "asymmetry": 0.33, "Vzz_axis": "along ⟨110⟩ (towards a neighbouring Ag)", "isotope": "63Cu", "quadrupole_coupling_size_MHz": 2.4, "highest_NQR_line_MHz": 1.22}, "Ag": {"Vzz_1e21_V_per_m2": 0.0}}}, "ground_state": {"method": "r²SCAN", "program": "dft", "energy_above_hull_meV_per_atom": 71, "magnetic_order": "none"}, "notes_on_the_results": {"notes": ["At Cu2, a coarser mesh of k-points changes the gradient by 6%.", "By Löwdin's projections, Cu2's d orbitals hold 9.81 electrons, and dxy + dx²−y² − (dxz + dyz)/2 − dz² is 0.00, with z along the axis of Vzz. These counts move charge from anions to cations, so they compare only between sites with like neighbours, and to about 0.03 electron. A positive imbalance makes Vzz more positive, but uneven p orbitals, which aren't counted, often outweigh it.", "The remaining notes are on the crystal's structure and ground state.", "Another structure of this formula, one from OQMD in space group Pmmm, lies 20 meV per atom below the crystal."]}, "run_times": {"this_property": ["r²SCAN single point with electric field gradients, 2 runs (8 atoms): 13 s (12×12×12 k-mesh) and 22 s (16×16×16 k-mesh) on 4 vCPUs (AMD EPYC).", "r²SCAN single point (8 atoms, 1,024 k-points): 10 s on 4 vCPUs (AMD EPYC).", "Together these used 3.0 vCPU-minutes."]}}